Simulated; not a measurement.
{"formula": "Sc2CuIn3", "space_group": "Pmm2", "property": "Bader charges", "method": {"name": "r²SCAN, with Bader's analysis of the density", "program": "our DFT code", "known_error": "In our tests on over 100 crystals, our DFT code's and VASP's mean charges of an element differed by 0.01 e in the median, and by about 0.3 e at most, in perchlorates, where our DFT code's match a calculation with all the electrons."}, "notes": ["Sites are numbered by element in the order of the structure's list, and are given only where an element's atoms differ by 0.05 e or more.", "A Bader charge is not an oxidation state: in a salt it's usually smaller, and in an alloy it also counts how the atoms share the space.", "Our own script averages the atoms' charges, and gives any maximum of the density on a bond between two like atoms of a non-metal or metalloid to those atoms.", "Electrons between the atoms, as in an electride, count as an atom's unless the density has a maximum there."], "caution": "The crystal's structure or ground state is in some doubt; see the notes after the results.", "structure": {"cell": {"a": 3.314, "b": 4.658, "c": 8.126}, "sites": [["Sc", "1a", 0, 0, 0], ["Sc", "1b", 0, 0.5, 0.4825], ["Cu", "1c", 0.5, 0, 0.3114], ["In", "1c", 0.5, 0, 0.6289], ["In", "1d", 0.5, 0.5, 0.1734], ["In", "1d", 0.5, 0.5, 0.8253]], "relaxed_in": "r²SCAN", "starting_structure": "a calculated one from the Alexandria database"}, "values": {"mean_charges_e": {"Sc": 1.39, "Cu": -0.62, "In": -0.72}, "charges_of_unlike_sites_e": {"In1": -0.68, "In2": -0.7, "In3": -0.78}, "mean_basin_volumes_Å3": {"Sc": 13.4, "Cu": 19.4, "In": 26.5}}, "ground_state": {"method": "r²SCAN", "program": "our DFT code", "energy_above_hull_meV_per_atom": 68, "magnetic_order": "ferromagnetic", "kind_of_order_is_decided_in_this_method": false}, "notes_on_the_results": {"notes": ["The remaining notes are on the crystal's structure and ground state.", "The magnetic order is undecided, since the lowest states are too close to rank with confidence. DFT often gives a metal weak moments that the real one lacks, so this one's may not be real."]}, "run_times": {"this_property": ["Our DFT code, r²SCAN single point with Bader charges (6 atoms, 720 k-points, spin-polarised): 2.9 min on 4 vCPUs (AMD EPYC)."]}}